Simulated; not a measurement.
{"formula": "Sr8MgMn6O20", "space_group": "P1", "property": "refractive index and optical absorption", "method": {"name": "r²SCAN+U by independent particles, moved to HSE06's gap, without excitons, local fields, phonons or spin–orbit coupling", "program": "dft", "known_error": "We have no test on magnets, and in our tests on 54 other crystals with direct gaps over 1.2 eV, it missed the refractive index measured below the gap by 3% on average."}, "notes": ["In a magnet one shift for all transitions is crude, and those within an ion's own shell, which colour many such crystals, are missing.", "The onsets share the error of HSE06's gap. In our tests on 44 magnetic insulators of 3d metals, HSE06 missed the measured gap, mostly an edge of absorption, by 0.7 eV on average, and was usually too wide.", "The remaining notes are on the crystal's structure and ground state.", "In our tests on oxides, the gap in r²SCAN with a U missed measured ones by 0.5 eV on average, and was about as often too wide as too narrow.", "r²SCAN+U can choose the wrong magnetic order, or give one to a crystal that really has none."], "structure": {"cell": {"a": 5.49, "b": 6.703, "c": 13.4, "alpha": 88.83, "beta": 89.27, "gamma": 66.21}, "sites": [["Sr", "1a", 0, 0, 0], ["Sr", "1a", 0.0038, 0.9513, 0.2994], ["Sr", "1a", 0.2326, 0.5037, 0.5331], ["Sr", "1a", 0.2986, 0.4147, 0.9623], ["Sr", "1a", 0.4734, 0.0223, 0.7739], ["Sr", "1a", 0.5196, 0.9182, 0.5095], ["Sr", "1a", 0.7375, 0.5189, 0.2899], ["Sr", "1a", 0.761, 0.4501, 0.7537], ["Mg", "1a", 0.2277, 0.5306, 0.1675], ["Mn", "1a", 0.1257, 0.7232, 0.7865], ["Mn", "1a", 0.3728, 0.2368, 0.3071], ["Mn", "1a", 0.5148, 0.9794, 0.1495], ["Mn", "1a", 0.6482, 0.6878, 0.9867], ["Mn", "1a", 0.8598, 0.2391, 0.4949], ["Mn", "1a", 0.9906, 0.9775, 0.6393], ["O", "1a", 0.0248, 0.9093, 0.5014], ["O", "1a", 0.1079, 0.2219, 0.3956], ["O", "1a", 0.1088, 0.2003, 0.6006], ["O", "1a", 0.1714, 0.2357, 0.1876], ["O", "1a", 0.2184, 0.5476, 0.3125], ["O", "1a", 0.2724, 0.4209, 0.7846], ["O", "1a", 0.3293, 0.7612, 0.672], ["O", "1a", 0.3731, 0.7345, 0.8736], ["O", "1a", 0.3935, 0.6808, 0.0857], ["O", "1a", 0.4861, 0.0212, 0.008], ["O", "1a", 0.5135, 0.922, 0.2938], ["O", "1a", 0.6102, 0.2112, 0.4086], ["O", "1a", 0.6106, 0.2479, 0.209], ["O", "1a", 0.6549, 0.1989, 0.6063], ["O", "1a", 0.7117, 0.5329, 0.4881], ["O", "1a", 0.8058, 0.3904, 0.9605], ["O", "1a", 0.8652, 0.762, 0.6755], ["O", "1a", 0.8661, 0.7607, 0.1358], ["O", "1a", 0.8849, 0.7428, 0.8911], ["O", "1a", 0.9626, 0.0453, 0.776]], "relaxed_in": "r²SCAN+U (U = 1.7 eV on Mn)", "starting_structure": "a calculated one from the Materials Project"}, "values": {"refractive_index_at_long_wavelengths": 2.11, "electronic_permittivity": 4.46, "refractive_index_at_589_nm": 2.21, "refractive_index_at_589_nm_by_polarisation": {"at 5° from b": 2.17, "at 34° from a": 2.19, "at 22° from c": 2.27}, "birefringence_at_long_wavelengths": 0.077, "birefringence_at_589_nm": 0.101, "abbe_number": 12, "onset_of_direct_absorption_at_1_per_μm_eV": 2.84, "onset_above_band_gap_eV": 0.02, "onset_of_direct_absorption_at_10_per_μm_eV": 3.52, "direct_absorption_at_589_nm_per_μm": 0, "efficiency_of_an_ideal_solar_cell_0.5_μm_thick_by_direct_absorption_percent": 5.2}, "ground_state": {"method": "r²SCAN+U", "program": "dft", "energy_above_hull_meV_per_atom": 72, "magnetic_order": "antiferromagnetic"}, "notes_on_the_results": {"notes": ["Every transition is moved up by 1.14 eV, which makes the least direct gap 2.84 eV, as in HSE06. The band gap in HSE06 is 2.82 eV, and without phonons nothing is absorbed between the two.", "The transition across r²SCAN+U's least direct gap is weak: its Kane energy 2|p|²/m is 0.26 eV, as a mean over polarisations. The first transition at that point whose mean Kane energy is 1 eV or more lies 2.50 eV higher.", "Some polarisation reaches 1 per μm at 2.84 eV, and at 3.78 eV all of them do, a spread of 0.94 eV. The first polarisation lies at 19° from a and the last at 21° from b, 68° apart. In between, the strongest absorption falls back to 0.35 per μm, at 3.22 eV.", "Up to 10 eV, the mean ε₂, smoothed by 0.1 eV, has peaks of 1.5 at 3.6 eV and 4.5 at 6.8 eV.", "Sunlight (AM1.5G) offers 2.9 mA/cm² above the band gap of 2.82 eV, of which a film 500 nm thick on a mirror, with no reflection at its front, absorbs 2.3. With only the radiative loss of a perfect absorber with that gap, a film's efficiency would be 5.2%."]}, "run_times": {"this_property": ["HSE06 single point with band energies (70 atoms, 6 k-points, bands at 3 k-points, spin-polarised): 2.5 min on 32 vCPUs (AMD EPYC).", "r²SCAN+U single point with independent-particle optics (70 atoms, 60 k-points, 30-point k-mesh for the optics, 637 bands, k·p interpolation between the k-points, spin-polarised): 8.9 min on 32 vCPUs (AMD EPYC).", "r²SCAN+U single point with independent-particle optics (70 atoms, 60 k-points, 1 k-point for the optics, 236 empty bands, spin-polarised): 52 min on 16 vCPUs (AMD EPYC).", "Together these used 20 vCPU-hours."]}}